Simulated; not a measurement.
{"formula": "Na2LiFeN2", "space_group": "Ibam", "property": "relaxed structure and formation energy", "method": {"name": "r²SCAN+rVV10", "program": "dft", "known_error": "On layered crystals in our tests, it missed measured formation enthalpies by 0.08 eV per atom and volumes by 1.9% on average. Its competing phases and elements may have used any of our builds. Put on one zero, their energies agreed within 0.13 meV per atom in nine of ten, but about one magnetic run in fifty ended in another state."}, "notes": ["A learned potential took the relaxation's first steps, and DFT finished it. No distortion of lower symmetry was looked for, except any that an order of spins or orbitals brings, so the crystal may be unstable against one.", "The hull is built from a list of measured and predicted phases of these elements, in the same method. Most of those were relaxed by a learned potential and then loosely by DFT, which in a few left the potential's cell as it was.", "In our tests the cohesive energies of 22 transition metals missed by 0.4 eV per atom on average, and a compound carries its elements' errors in proportion.", "The states at the Fermi level are averaged over about 0.1 eV.", "Our list of phases has no other structure of this formula, so none was compared.", "Without a U, r²SCAN+rVV10 may turn an insulating nitride with moments into a metal: in our tests HSE06 opened a gap of over 0.3 eV in 12 of 40 such metals.", "r²SCAN+rVV10 can give a metal moments that are too large, or that the real one lacks, and can choose the wrong order."], "structure": {"cell": {"a": 4.887, "b": 16.429, "c": 4.708}, "sites": [["Na", "8j", 0.2557, 0.3577, 0], ["Li", "4a", 0, 0, 0.25], ["Fe", "4b", 0.5, 0, 0.25], ["N", "8j", 0.2255, 0.5579, 0]], "relaxed_in": "r²SCAN+rVV10", "before_relaxation": {"source": "a calculated one from the Alexandria database", "space_group": "Ibam", "cell": {"a": 4.869, "b": 16.558, "c": 4.61}, "sites": [["Na", "8j", 0.2428, 0.3491, 0], ["Li", "4a", 0, 0, 0.25], ["Fe", "4b", 0.5, 0, 0.25], ["N", "8j", 0.2161, 0.5606, 0]]}}, "values": {"formation_energy_eV_per_atom": -0.253, "energy_above_hull_meV_per_atom": 53, "cohesive_energy_eV_per_atom": 3.32, "band_gap_eV": 0.0, "states_at_fermi_level_per_eV_per_atom": 0.31, "unenhanced_sommerfeld_coefficient_mJ_per_K2_per_mol_of_atoms": 0.73, "density_g_per_cm3": 2.4, "volume_Å3_per_atom": 15.75, "magnetic_order": "antiferromagnetic", "kind_of_order_is_decided_in_this_method": true, "net_moment_μB_per_formula_unit": 0.0, "dimensions_of_bonding": 2, "is_polar": false, "nearest_neighbours_Å": {"Fe–N": 1.87, "Li–N": 2.02, "Na–N": 2.73}, "neighbours": {"Na": "4 N (1 at 2.73, 2 at 2.74 and 1 at 2.89 Å), 2 Li at 2.88 Å and 2 Fe at 2.90 Å [1 more N at 3.29 Å]", "Li": "4 N at 2.02 Å [LiN₄ tetrahedron, angles 97 to 124°]", "Fe": "4 N at 1.87 Å and 2 Fe at 2.35 Å [FeN₄ tetrahedron, angles 102 to 119°]", "N": "2 Fe at 1.87 Å, 2 Li at 2.02 Å and 4 Na (1 at 2.73, 2 at 2.74 and 1 at 2.89 Å)"}, "shortest_distances_of_other_pairs_Å": {"Li–Li": 2.35, "Li–Fe": 2.44, "Na–Na": 3.35}, "lowest_mixture_of_other_formulas": [{"formula": "Na2FeN2", "space_group": "Ibam", "share_of_atoms": 0.556, "formation_energy_eV_per_atom": -0.2, "structure_is_by_analogy": true}, {"formula": "Li3FeN2", "space_group": "Ibam", "share_of_atoms": 0.333, "formation_energy_eV_per_atom": -0.586, "structure_is_from": "the Materials Project"}, {"formula": "Na", "share_of_atoms": 0.111}], "energy_above_that_mixture_meV_per_atom": 53}, "notes_on_the_results": {"notes": ["Through its 4 N, Na shares edges with 4 Na, 2 Li and 2 Fe, and corners with 4 Na (Na–N–Na 119 to 121°), 4 Li and 4 Fe. Through its 4 N, Li shares edges with 4 Na, 2 Li and 2 Fe, and corners with 8 Na and 4 Fe. Through its 4 N, Fe shares edges with 4 Na, 2 Li and 2 Fe, and corners with 8 Na and 4 Li.", "The strongest bonds, judged by their lengths, form layers, and the shortest contact between those is Na–Na at 4.25 Å.", "The formation energy is relative to bcc Na, bcc Li, ferromagnetic bcc Fe and N₂ molecules."]}, "run_times": {"relaxation_and_ground_state": ["The learned potential PET-OMat, first guess at the structure, which DFT may not use (12 atoms): 9 s on 4 vCPUs (AMD EPYC).", "r²SCAN+rVV10 single point, 3 runs (12 atoms): from 10 s (240 k-points, light settings) to 17 s (64 k-points, spin-polarised) on 4 vCPUs (Intel Xeon), summing to 39 s.", "r²SCAN+rVV10 single point, 28 runs (spin-polarised, light settings): from 3 s (12 atoms, 256 k-points) to 45 s (24 atoms, 128 k-points) on 16 vCPUs, summing to 5.7 min.", "r²SCAN+rVV10 relaxation, 8 runs (spin-polarised): from 8 s (12 atoms, 480 k-points, 3 steps) to 54 s (24 atoms, 288 k-points, 3 steps) on 16 vCPUs, summing to 3.1 min.", "r²SCAN+rVV10 single point with band energies (24 atoms, 288 k-points, bands at 168 k-points, spin-polarised): 57 s on 16 vCPUs (Intel Xeon).", "Together these used 2.7 vCPU-hours."]}}